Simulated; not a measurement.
{"formula": "SrSc2Pd3", "space_group": "P4/mmm", "property": "Bader charges", "method": {"name": "r²SCAN, with Bader's analysis of the density", "program": "our DFT code", "known_error": "In our tests on over 100 crystals, our DFT code's and VASP's mean charges of an element differed by 0.01 e in the median, and by about 0.3 e at most, in perchlorates, where our DFT code's match a calculation with all the electrons."}, "notes": ["A Bader charge is not an oxidation state: in a salt it's usually smaller, and in an alloy it also counts how the atoms share the space.", "Our own script averages the atoms' charges, and gives any maximum of the density on a bond between two like atoms of a non-metal or metalloid to those atoms.", "Electrons between the atoms, as in an electride, count as an atom's unless the density has a maximum there."], "values": {"mean_charges_e": {"Sr": 1.24, "Sc": 1.6, "Pd": -1.48}, "mean_basin_volumes_Å3": {"Sr": 19.1, "Sc": 10.9, "Pd": 26.7}}, "structure": {"cell": {"a": 3.382, "c": 10.594}, "sites": [["Sr", "1a", 0, 0, 0], ["Sc", "2g", 0, 0, 0.346], ["Pd", "1d", 0.5, 0.5, 0.5], ["Pd", "2h", 0.5, 0.5, 0.2149]], "relaxed_in": "r²SCAN", "starting_structure": "a calculated one from the Alexandria database"}, "ground_state": {"method": "r²SCAN", "program": "our DFT code", "energy_above_hull_meV_per_atom": 22, "magnetic_order": "none"}, "run_times": {"this_property": ["Our DFT code, r²SCAN single point with Bader charges (6 atoms, 726 k-points): 13 s on 4 vCPUs (AMD EPYC)."]}}